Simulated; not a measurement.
{"formula": "Pt2CuZn4", "space_group": "P2_1/c", "property": "relaxed structure and formation energy", "method": {"name": "r²SCAN", "program": "our DFT code", "known_error": "On alloys and other crystals with few anions or none in our tests, it missed measured formation enthalpies by 0.05 eV per atom and volumes by 1.5% on average. Its competing phases and elements may have used any of our builds. Put on one zero, their energies agreed within 0.13 meV per atom in nine of ten, but about one magnetic run in fifty ended in another state."}, "notes": ["The values with spin–orbit coupling rest on a further run, with no atom moved. All the others leave it out. In our tests on six compounds, our DFT code and VASP differed by 0.01 eV per atom on average in the coupling's effect on the formation energy.", "The hull is built from a list of measured and predicted phases of these elements, in the same method. Most of those were relaxed by a learned potential and then loosely by DFT, which in a few left the potential's cell as it was.", "In our tests the cohesive energies of 22 transition metals missed by 0.4 eV per atom on average, and a compound carries its elements' errors in proportion.", "The states at the Fermi level are averaged over about 0.1 eV.", "A label such as Zn1 counts that element's sites, in the structure's order.", "The formation energy is relative to fcc Pt, fcc Cu and hcp Zn.", "Our list of phases has no other structure of this formula, so none was compared."], "structure": {"cell": {"a": 4.8, "b": 6.77, "c": 6.585, "beta": 93.43}, "sites": [["Pt", "4e", 0.338, 0.0158, 0.3119], ["Cu", "2a", 0, 0, 0], ["Zn", "4e", 0.1355, 0.142, 0.6576], ["Zn", "4e", 0.4349, 0.6901, 0.4978]], "relaxed_in": "r²SCAN", "before_relaxation": {"source": "a calculated one from the Alexandria database", "space_group": "P2_1/c", "cell": {"a": 4.744, "b": 7.103, "c": 6.576, "beta": 91.84}, "sites": [["Pt", "4e", 0.3437, 0.015, 0.3137], ["Cu", "2a", 0, 0, 0], ["Zn", "4e", 0.1262, 0.158, 0.66], ["Zn", "4e", 0.4315, 0.6954, 0.502]]}}, "values": {"formation_energy_eV_per_atom": -0.345, "energy_above_hull_meV_per_atom": 104, "cohesive_energy_eV_per_atom": 3.37, "band_gap_eV": 0.0, "states_at_fermi_level_per_eV_per_atom": 0.25, "unenhanced_sommerfeld_coefficient_mJ_per_K2_per_mol_of_atoms": 0.6, "density_g_per_cm3": 11.12, "volume_Å3_per_atom": 15.26, "magnetic_order": "none", "formation_energy_with_spin_orbit_eV_per_atom": -0.327, "band_gap_with_spin_orbit_eV": 0.0, "states_at_fermi_level_with_spin_orbit_per_eV_per_atom": 0.26, "dimensions_of_bonding": 3, "is_polar": false, "nearest_neighbours_Å": {"Cu–Zn": 2.45, "Pt–Zn": 2.53}, "neighbours": {"Pt": "8 Zn at 2.53 to 2.74 Å, 1 Cu at 2.54 Å and 1 Pt at 2.85 Å", "Cu": "8 Zn at 2.45 to 3.00 Å and 2 Pt at 2.54 Å", "Zn1": "4 Pt at 2.53 to 2.74 Å, 2 Cu at 2.57 and 2.70 Å and 4 Zn (1 at 2.62 and 3 at 2.99 to 3.08 Å)", "Zn2": "2 Cu at 2.45 and 3.00 Å, 4 Pt (1 at 2.55, 2 at 2.56 and 1 at 2.65 Å) and 4 Zn (2 at 2.62 to 2.65 and 2 at 2.99 to 3.08 Å)"}, "lowest_mixture_of_other_formulas": [{"formula": "PtCuZn2", "space_group": "I4/mmm", "share_of_atoms": 0.571, "formation_energy_eV_per_atom": -0.401, "structure_is_from": "Alexandria"}, {"formula": "PtZn2", "space_group": "Cmcm", "share_of_atoms": 0.429, "formation_energy_eV_per_atom": -0.512, "structure_is_from": "Alexandria"}], "energy_above_that_mixture_meV_per_atom": 104}, "notes_on_the_results": {"notes": ["DFT reaches this structure both by itself and after a learned potential has taken the relaxation's first steps. No distortion of lower symmetry was looked for, except any that an order of spins or orbitals brings, so the crystal may be unstable against one.", "No lower state came from starting with parallel spins.", "Its electrons could fill whole bands, but these overlap the next by at least 1.94 eV."]}, "run_times": {"relaxation_and_ground_state": ["The learned potential PET-MAD, first guess at the structure, which DFT may not use (14 atoms): 13 s on 4 vCPUs (AMD EPYC).", "Our DFT code, r²SCAN single point, 3 runs (14 atoms): from 15 s to 16 s (both of those: 48 k-points, spin-polarised) on 4 vCPUs (Intel Xeon), summing to 46 s.", "Our DFT code, r²SCAN single point, 3 runs (14 atoms): from 16 s (160 k-points, spin-polarised, light settings) to 19 s (400 k-points) on 16 vCPUs (Intel Xeon), summing to 53 s.", "Our DFT code, r²SCAN relaxation, 3 runs (14 atoms): from 12 s (72 k-points, 5 steps) to 40 s (400 k-points, 6 steps) on 16 vCPUs (Intel Xeon), summing to 70 s.", "Our DFT code, r²SCAN single point with band energies (14 atoms, 192 k-points, bands at 320 k-points): 27 s on 16 vCPUs (Intel Xeon).", "Our DFT code, r²SCAN single point with density of states (14 atoms, 90 k-points, 720-point k-mesh for the density of states): 28 s on 16 vCPUs (Intel Xeon).", "Our DFT code, r²SCAN+SOC single point with density of states (14 atoms, 90 k-points, 720-point k-mesh for the density of states): 72 s on 16 vCPUs (Intel Xeon).", "Together these used 71 vCPU-minutes."]}}